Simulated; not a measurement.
{"formula": "Mn3Ti3Sn2O16", "space_group": "Cm", "property": "Bader charges", "method": {"name": "r²SCAN+U (U = 1.7 eV on Mn and 1.4 eV on Ti), with Bader's analysis of the density", "program": "our DFT code", "known_error": "In our tests on over 100 crystals, our DFT code's and VASP's mean charges of an element differed by 0.01 e in the median, and by about 0.3 e at most, in perchlorates, where our DFT code's match a calculation with all the electrons."}, "notes": ["Sites are numbered by element in the order of the structure's list, and are given only where an element's atoms differ by 0.05 e or more.", "A Bader charge is not an oxidation state: in a salt it's usually smaller, and in an alloy it also counts how the atoms share the space.", "Our own script averages the atoms' charges, and gives any maximum of the density on a bond between two like atoms of a non-metal or metalloid to those atoms.", "The values leave out spin–orbit coupling.", "The remaining notes are on the crystal's structure and ground state.", "In our tests on oxides, the gap in r²SCAN with a U missed measured ones by 0.5 eV on average, and was about as often too wide as too narrow.", "r²SCAN+U can choose the wrong magnetic order, or give one to a crystal that really has none."], "structure": {"cell": {"a": 10.101, "b": 5.834, "c": 9.359, "beta": 91.56}, "sites": [["Mn", "2a", 0, 0, 0], ["Mn", "4b", 0.0861, 0.2535, 0.5], ["Ti", "2a", 0.3341, 0, 0.4971], ["Ti", "4b", 0.2508, 0.2511, 0.9976], ["Sn", "2a", 0.5073, 0, 0.2218], ["Sn", "2a", 0.844, 0, 0.7184], ["O", "2a", 0.0142, 0, 0.6053], ["O", "2a", 0.1648, 0, 0.4002], ["O", "2a", 0.164, 0, 0.8996], ["O", "2a", 0.3383, 0, 0.1037], ["O", "2a", 0.5117, 0, 0.6038], ["O", "2a", 0.653, 0, 0.3874], ["O", "2a", 0.6934, 0, 0.8743], ["O", "2a", 0.8428, 0, 0.1055], ["O", "4b", 0.0913, 0.2453, 0.1071], ["O", "4b", 0.2555, 0.2441, 0.6056], ["O", "4b", 0.4157, 0.2826, 0.8812], ["O", "4b", 0.4349, 0.2224, 0.38]], "relaxed_in": "r²SCAN+U (U = 1.7 eV on Mn and 1.4 eV on Ti)", "starting_structure": "a calculated one from the Alexandria database"}, "values": {"mean_charges_e": {"Mn": 2.0, "Ti": 2.38, "Sn": 2.6, "O": -1.15}, "charges_of_unlike_sites_e": {"O1": -1.14, "O2": -1.07, "O3": -1.12, "O4": -1.25, "O5": -1.07, "O6": -1.06, "O7": -1.19, "O8": -1.14, "O9": -1.2, "O10": -1.2, "O11": -1.13, "O12": -1.13}, "mean_basin_volumes_Å3": {"Mn": 6.8, "Ti": 6.8, "Sn": 10.1, "O": 13.4}}, "ground_state": {"method": "r²SCAN+U", "program": "our DFT code", "energy_above_hull_meV_per_atom": 116, "magnetic_order": "antiferromagnetic"}, "run_times": {"this_property": ["Our DFT code, r²SCAN+U single point with Bader charges (48 atoms, 72 k-points, spin-polarised): 3.0 min on 16 vCPUs (AMD EPYC)."]}}